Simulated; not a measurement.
{"material": "amorphous SiO₂/largely crystalline HfO₂ with an oxide layer of 75% Ti and 25% C", "family": "dipole layers between amorphous silica and largely crystalline hafnia", "design": {"dopant": "Ti", "codopant": "C", "share": 25}, "added_cations_1e14_per_cm2": {"C": 1.81, "Ti": 5.44}, "method": "Learned potentials made this structure. NEP89 quenched the two films, and PET-MAD relaxed them, and then, with every mass set to 25 u, melted the middle of the stack at 5000 K, held it at 3200 K for 4.5 ps, cooled it to 1400 K in 9 ps and then to 100 K, and relaxed it. r²SCAN at 500 eV (PAW, Γ point, dipole correction) then relaxed it for up to 12 steps, towards 0.12 eV/Å. Atoms tagged 0 stayed where the potentials put them, and those tagged 2 moved as one body. The undoped stacks' and crystalline oxides' values were calculated beforehand in the DFT code, with the same PAW files. A threshold shift is the vacuum step of a blank, which is the same stack with a layer of HfO₂, less this stack's. In trials with C alone, no chain of bonds joined the silica to the hafnia in 12 of 16 cells. The shift of such a cell is that of two separate faces with the oxide between them, and not of a bonded gate stack. About half of the carbon was free CO₂.", "check_against_measurements": "This method missed its check: for six elements, differences between mean shifts were 0.32 V off, where 0.25 was allowed and predicting no change gives 0.44. That supports a large change's direction, and not its size. The other quantities are unchecked. No measured shift was compared for C. Measured with Ti alone, in other stacks: about +0.25 V for 1 nm of its oxide (Maeng et al., Applied Physics Letters 96, 082905, 2010).", "limits": "There is no silicon channel, gate metal or fixed charge, and the layer was put at the interface by hand. The potentials have no explicit long-range electrostatics. PET-MAD's energies favour large dipoles more than r²SCAN's do, so it probably exaggerates differences between layers. The slab's free faces can set its gap. The melt's height is fixed by an assumed volume for each oxide, which the added thickness mostly repeats.", "note": "This is one small glass. Its step scatters from glass to glass by 0.6 to 1.2 V, depending on the layer, so only the mean of many is a prediction. A state's shares are as the DFT code divides it among the atoms, and another division would give other shares.", "zero_of_the_shifts": "The blank only adds HfO₂ to HfO₂, which should shift nothing, yet its vacuum step lies 0.26 ± 0.05 V from that of the stack with no layer, for an unknown cause. So the zero of these shifts is unsure by about that much, and those from the blank were mostly more negative than the measured ones. This layer's mean shift is negative from the blank and positive from the stack with no layer, so the calculation doesn't show which way it moves a threshold.", "threshold_shift_of_all_cells_V": {"mean": -0.143, "standard_error": 0.059, "cells": 124, "mean_from_the_stack_with_no_layer": 0.131}, "r2SCAN": {"vacuum_step_hafnia_less_silica_eV": 0.528, "slab_gap_eV": 1.763, "highest_filled_state_shares": {"O": 0.96, "Si": 0.0, "Hf": 0.04, "C": 0.0, "Ti": 0.0}, "lowest_empty_state_shares": {"O": 0.21, "Si": 0.01, "Hf": 0.01, "C": 0.03, "Ti": 0.75}, "threshold_shift_V": -1.544, "largest_force_left_eV_per_angstrom": 0.065, "dopants": {"C": {"effective_coordination_number": 2.88, "oxygen_bond_angstrom": 1.272, "share_of_its_oxygens_on_Si": 0.33, "share_of_its_oxygens_on_Hf": 0.17}, "Ti": {"effective_coordination_number": 4.42, "oxygen_bond_angstrom": 1.881, "share_of_its_oxygens_on_Si": 0.29, "share_of_its_oxygens_on_Hf": 0.54}}, "Si_O_Si_bridges": 43, "oxygens_on_one_Si": 10, "O_O_bonds": 0}, "structure_from_the_learned_potentials": {"cell_angstrom": [10.5, 10.5, 29.0], "elements": "O Si O O O Si Si Si Si O O Si O O O O Si O O O O O O Si O Si O O O O O Si O O O O Si O O Si O O Si O Si Si O O O Si Si Si Si O Si Si O Si O O O Si Si O O O O O O O O O O Hf O O O Hf Hf Hf O O O Hf O O O O Hf Hf Hf Hf O Hf Hf O O O O O Hf Hf O O O Hf Hf Hf O O O O O O O Hf O O O O O O O Hf O O Hf Hf Hf O O Hf O O O O Hf O O O O O O Hf O O O O O C O O O Ti Ti O Ti C Ti O O O O O Ti O O Ti", "tags": "100111011111110000011000110101110111101010111000010100011101000001110001222211122121211111112122112221212221222211121112211212122111221122112212111111111111111111111111", "positions_angstrom": [[2.567, 2.354, 12.922], [4.524, 10.298, 5.716], [1.972, 4.996, 6.262], [3.06, 10.455, 9.579], [2.33, 5.891, 10.686], [6.164, 4.365, 13.349], [3.104, 3.962, 6.832], [8.707, 7.49, 14.529], [5.804, 9.227, 11.145], [1.148, 8.654, 9.942], [0.63, 5.96, 12.726], [1.757, 10.05, 10.436], [3.725, 3.706, 10.814], [7.327, 3.273, 10.426], [4.598, 0.019, 7.354], [3.506, 0.895, 5.053], [0.924, 6.164, 6.727], [7.426, 4.479, 6.109], [9.435, 8.549, 8.426], [3.036, 4.923, 13.028], [9.196, 2.002, 11.689], [1.912, 10.171, 6.657], [0.801, 6.593, 8.296], [9.848, 1.529, 6.06], [7.622, 8.616, 14.116], [9.691, 6.072, 11.951], [3.828, 8.836, 5.492], [9.344, 4.591, 11.452], [4.62, 3.964, 6.165], [4.96, 3.163, 13.276], [6.323, 7.739, 11.403], [0.03, 7.655, 9.294], [3.237, 8.404, 8.01], [7.544, 3.577, 13.053], [5.746, 5.264, 12.076], [8.329, 6.957, 16.055], [3.542, 3.504, 12.429], [7.57, 10.186, 7.309], [7.271, 5.87, 10.006], [2.565, 8.672, 6.536], [0.598, 0.642, 10.541], [9.697, 3.078, 6.467], [8.353, 3.344, 11.684], [6.616, 10.282, 11.972], [5.984, 6.28, 10.868], [2.15, 1.126, 5.936], [9.974, 0.565, 7.373], [9.91, 5.659, 6.343], [6.497, 2.114, 6.696], [3.498, 5.026, 9.85], [7.138, 0.727, 6.126], [9.544, 0.569, 11.043], [8.919, 4.444, 6.815], [8.658, 4.427, 8.433], [4.135, 9.626, 8.639], [7.334, 4.426, 9.304], [5.454, 9.372, 9.55], [2.205, 6.103, 12.3], [6.092, 4.233, 8.311], [2.261, 10.035, 12.064], [2.488, 2.455, 6.831], [8.942, 10.105, 8.191], [6.124, 3.7, 6.768], [1.508, 7.546, 6.053], [8.492, 1.073, 5.281], [8.725, 6.516, 13.188], [8.704, 0.208, 9.692], [9.84, 6.99, 10.617], [3.309, 4.565, 8.297], [6.03, 0.002, 5.18], [0.724, 1.404, 5.203], [4.697, 6.118, 9.904], [3.58, 2.719, 22.129], [5.33, 3.836, 22.411], [0.083, 5.246, 21.929], [5.323, 5.206, 23.88], [2.235, 3.806, 20.206], [7.186, 1.345, 16.424], [6.991, 5.199, 19.773], [7.083, 1.252, 23.52], [7.081, 10.496, 21.938], [8.738, 0.195, 15.306], [1.829, 10.456, 23.892], [7.083, 5.007, 16.376], [7.078, 7.97, 22.121], [3.92, 9.029, 17.876], [1.541, 9.353, 19.989], [7.772, 4.18, 18.109], [1.821, 8.569, 18.193], [2.101, 2.853, 18.419], [9.311, 3.039, 18.858], [10.472, 0.64, 16.415], [3.568, 5.246, 21.929], [7.137, 10.483, 19.743], [8.834, 3.834, 22.414], [8.827, 5.209, 23.881], [8.734, 1.364, 19.933], [5.302, 4.04, 20.178], [8.836, 10.457, 23.89], [5.331, 10.457, 23.894], [5.328, 9.087, 22.421], [3.689, 5.239, 19.838], [3.577, 10.495, 21.937], [0.241, 7.154, 18.009], [0.083, 2.719, 22.131], [3.574, 6.498, 23.514], [1.831, 3.837, 22.417], [10.366, 0.055, 19.9], [0.082, 10.497, 21.933], [0.076, 7.971, 22.124], [5.334, 2.399, 23.94], [1.823, 7.65, 23.944], [8.655, 4.108, 20.379], [2.988, 4.59, 17.806], [5.25, 6.585, 20.006], [3.582, 1.25, 23.52], [6.561, 1.158, 18.284], [8.011, 6.837, 19.261], [10.269, 8.008, 14.704], [1.833, 2.399, 23.947], [5.328, 7.647, 23.942], [0.388, 4.34, 18.211], [0.55, 1.718, 19.002], [7.075, 6.5, 23.51], [5.301, 0.269, 15.968], [7.073, 5.245, 21.925], [5.512, 7.972, 18.605], [8.828, 9.087, 22.417], [0.082, 1.248, 23.521], [2.544, 6.749, 18.912], [2.124, 7.311, 16.253], [8.836, 7.934, 17.951], [7.084, 2.72, 22.126], [8.824, 7.649, 23.941], [5.59, 9.259, 20.191], [3.552, 1.481, 18.312], [1.826, 9.087, 22.417], [3.576, 7.97, 22.13], [9.032, 1.897, 17.152], [3.972, 10.404, 13.422], [1.827, 5.207, 23.891], [8.832, 2.4, 23.947], [7.145, 9.092, 18.018], [0.076, 6.501, 23.514], [0.68, 5.37, 15.62], [1.206, 2.344, 16.497], [1.919, 10.204, 16.863], [3.423, 1.716, 15.456], [5.995, 6.164, 17.561], [10.309, 4.409, 15.178], [6.207, 5.326, 14.594], [6.453, 3.091, 16.002], [6.704, 1.142, 14.165], [4.895, 1.256, 14.423], [1.313, 7.052, 14.732], [8.812, 9.264, 20.178], [1.434, 5.697, 17.608], [3.486, 9.85, 12.41], [1.699, 2.19, 14.649], [0.799, 0.733, 14.541], [0.291, 3.586, 14.344], [2.494, 7.383, 13.27], [4.19, 9.074, 11.672], [9.29, 10.078, 12.297], [7.926, 10.288, 13.548], [9.14, 4.422, 15.573], [10.154, 9.674, 17.914], [3.689, 0.297, 17.041]]}, "structure_after_r2SCAN": {"cell_angstrom": [10.5, 10.5, 29.0], "elements": "O Si O O O Si Si Si Si O O Si O O O O Si O O O O O O Si O Si O O O O O Si O O O O Si O O Si O O Si O Si Si O O O Si Si Si Si O Si Si O Si O O O Si Si O O O O O O O O O O Hf O O O Hf Hf Hf O O O Hf O O O O Hf Hf Hf Hf O Hf Hf O O O O O Hf Hf O O O Hf Hf Hf O O O O O O O Hf O O O O O O O Hf O O Hf Hf Hf O O Hf O O O O Hf O O O O O O Hf O O O O O C O O O Ti Ti O Ti C Ti O O O O O Ti O O Ti", "tags": "100111011111110000011000110101110111101010111000010100011101000001110001222211122121211111112122112221212221222211121112211212122111221122112212111111111111111111111111", "positions_angstrom": [[2.564, 2.205, 12.713], [4.524, 10.298, 5.716], [1.972, 4.996, 6.262], [3.055, 10.45, 9.573], [2.317, 5.859, 10.63], [6.101, 4.291, 13.254], [3.104, 3.962, 6.832], [8.6, 7.434, 14.412], [5.784, 9.166, 11.093], [1.14, 8.626, 9.93], [0.585, 5.956, 12.634], [1.752, 10.02, 10.426], [3.737, 3.673, 10.712], [7.349, 3.193, 10.375], [4.598, 0.019, 7.354], [3.506, 0.895, 5.053], [0.924, 6.164, 6.727], [7.426, 4.479, 6.109], [9.435, 8.549, 8.426], [2.928, 4.787, 12.94], [9.185, 1.928, 11.716], [1.912, 10.171, 6.657], [0.801, 6.593, 8.296], [9.848, 1.529, 6.06], [7.508, 8.546, 13.98], [9.64, 6.014, 11.874], [3.828, 8.836, 5.492], [9.348, 4.514, 11.391], [4.62, 3.964, 6.165], [4.911, 3.096, 13.155], [6.324, 7.693, 11.382], [0.017, 7.645, 9.284], [3.237, 8.404, 8.01], [7.501, 3.534, 12.987], [5.692, 5.167, 11.957], [8.218, 6.881, 15.912], [3.504, 3.412, 12.304], [7.57, 10.186, 7.309], [7.274, 5.83, 10.0], [2.565, 8.672, 6.536], [0.598, 0.616, 10.52], [9.697, 3.078, 6.467], [8.351, 3.275, 11.656], [6.575, 10.269, 11.856], [5.969, 6.25, 10.829], [2.15, 1.126, 5.936], [9.974, 0.565, 7.373], [9.91, 5.659, 6.343], [6.497, 2.114, 6.696], [3.507, 5.032, 9.824], [7.138, 0.727, 6.126], [9.544, 0.518, 11.027], [8.919, 4.444, 6.815], [8.658, 4.427, 8.433], [4.135, 9.626, 8.639], [7.337, 4.388, 9.304], [5.459, 9.312, 9.497], [2.172, 6.028, 12.238], [6.092, 4.233, 8.311], [2.24, 9.908, 12.036], [2.488, 2.455, 6.831], [8.942, 10.105, 8.191], [6.124, 3.7, 6.768], [1.508, 7.546, 6.053], [8.492, 1.073, 5.281], [8.643, 6.442, 13.079], [8.697, 0.228, 9.667], [9.794, 6.941, 10.552], [3.309, 4.565, 8.297], [6.03, 0.002, 5.18], [0.724, 1.404, 5.203], [4.687, 6.145, 9.853], [3.434, 2.586, 21.861], [5.184, 3.702, 22.142], [-0.063, 5.112, 21.66], [5.177, 5.073, 23.611], [2.091, 3.67, 19.948], [7.101, 1.319, 16.214], [6.831, 5.062, 19.542], [6.937, 1.119, 23.252], [6.934, 10.363, 21.67], [8.678, 0.102, 15.147], [1.683, 10.323, 23.624], [6.99, 4.978, 16.189], [6.931, 7.836, 21.853], [3.795, 8.927, 17.648], [1.421, 9.25, 19.755], [7.64, 4.063, 17.868], [1.693, 8.482, 17.964], [2.004, 2.768, 18.174], [9.197, 2.953, 18.617], [10.407, 0.606, 16.247], [3.422, 5.113, 21.66], [7.002, 10.399, 19.493], [8.688, 3.701, 22.145], [8.681, 5.076, 23.612], [8.639, 1.25, 19.679], [5.142, 3.924, 19.895], [8.689, 10.324, 23.622], [5.184, 10.324, 23.625], [5.182, 8.954, 22.152], [3.546, 5.156, 19.609], [3.431, 10.362, 21.668], [0.101, 7.06, 17.808], [-0.064, 2.586, 21.863], [3.428, 6.364, 23.246], [1.684, 3.704, 22.149], [10.259, -0.03, 19.651], [-0.064, 10.364, 21.664], [-0.07, 7.838, 21.856], [5.188, 2.266, 23.672], [1.676, 7.516, 23.675], [8.515, 3.999, 20.118], [2.852, 4.512, 17.559], [5.1, 6.475, 19.755], [3.435, 1.117, 23.252], [6.456, 1.11, 18.057], [7.81, 6.727, 19.047], [10.156, 7.971, 14.559], [1.687, 2.266, 23.679], [5.182, 7.514, 23.674], [0.264, 4.232, 17.987], [0.434, 1.565, 18.614], [6.929, 6.367, 23.241], [5.219, 0.208, 15.792], [6.927, 5.112, 21.656], [5.393, 7.87, 18.364], [8.682, 8.954, 22.148], [-0.064, 1.115, 23.252], [2.388, 6.653, 18.704], [2.031, 7.247, 16.097], [8.723, 7.903, 17.881], [6.938, 2.587, 21.858], [8.678, 7.516, 23.673], [5.466, 9.157, 19.925], [3.446, 1.383, 18.103], [1.68, 8.954, 22.149], [3.43, 7.837, 21.862], [8.937, 1.883, 16.874], [3.964, 10.218, 13.389], [1.681, 5.074, 23.622], [8.685, 2.267, 23.679], [7.006, 9.012, 17.758], [-0.07, 6.368, 23.246], [0.614, 5.311, 15.394], [1.12, 2.326, 16.23], [1.826, 10.131, 16.624], [3.329, 1.628, 15.266], [5.834, 6.07, 17.315], [10.239, 4.356, 14.927], [6.091, 5.324, 14.437], [6.321, 3.034, 15.74], [6.654, 1.068, 14.012], [4.829, 1.202, 14.286], [1.214, 7.025, 14.586], [8.699, 9.136, 19.842], [1.292, 5.612, 17.4], [3.469, 9.71, 12.368], [1.615, 2.115, 14.428], [0.692, 0.677, 14.335], [0.229, 3.547, 14.081], [2.494, 7.297, 13.192], [4.163, 8.969, 11.585], [9.27, 9.961, 12.206], [7.882, 10.22, 13.45], [9.073, 4.37, 15.323], [10.086, 9.591, 17.678], [3.589, 0.192, 16.846]]}, "run_times": ["melt and quench of 2 cells with the learned potential PET-MAD, 64 runs (168 atoms): 2,254 to 6,858 s each on 4 vCPUs (AMD EPYC, Intel Xeon).", "r²SCAN relaxation, 124 runs (168 atoms): 97 to 1,110 s each on 16 vCPUs (AMD EPYC, Intel Xeon).", "HSE06 single point, 4 runs (168 atoms): 434 to 783 s each on 16 vCPUs (AMD EPYC, Intel Xeon)."]}